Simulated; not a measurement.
{"property": "core-level binding energies and their shifts (XPS)", "surface": "TiN(111), with a full layer of NH in the places of the next N", "species": "BF3 (boron trifluoride), adsorbed whole. Its B is bonded to 1 N of the surface. It accepts 2 hydrogen bonds. Within the slab 1 Ti–H bond formed.", "structure_from": "r²SCAN+rVV10 in our DFT code relaxed it, after a search with a learned potential. It's the lowest structure found in which the adsorbate stays whole, and its reactions, which may lead lower, weren't searched for. In that functional it lies at -0.87 eV from the clean slab and the free adsorbate.", "series": ["Core levels after adsorption of compounds of B on TiN(111), with a full layer of NH in the places of the next N, changing the ligands", "Core levels after adsorption of the compounds MF3 on TiN(111), with a full layer of NH in the places of the next N, changing the central atom M", "Core levels after adsorption of BF3 on NHx-ended nitrides, changing the nitride", "Core levels after adsorption of BF3 on TiN(111), changing how the surface is ended"], "slab": "The slab was cut from the bulk crystal, with 7 atomic layers, of which 4 are Ti. The lowest 3 are held at the bulk's places. A held layer of O covers its back. Here its cell has 48 Ti, 48 N, 12 H, 12 O, B and 3 F in all, on 0.93 nm², which makes 1.08 of the added species per nm². The full, ordered layer is an idealised ending.", "definition": "A binding energy is the energy that takes one electron out of that atom's core shell, with the other electrons relaxed and the nuclei held, as in the main line of an X-ray photoelectron spectrum (XPS). It counts from the Fermi level. For a shift from a gas, the clean face's work function is added. A shift is this line less the other, so that a positive one is a higher binding energy. Its initial-state part is the change in the depth of the shell's Kohn–Sham level without a hole, and its final-state part is the rest, which is negative where the hole is better screened. Satellites, multiplets and vibrations are left out.", "method": "Plane-wave PAW DFT in VASP 6.6.1, in r²SCAN, RPBE and PBEsol, all on that one structure, with a cutoff of 450 eV, real-space projectors, Gaussian smearing of 0.15 eV, a shifted 3×3 mesh, and the Coulomb kernel cut off across the vacuum. The PAW files are Ti_sv, N_GW, H, O, B and F. Each energy is the difference of two self-consistent total energies, with and without the hole (ΔSCF). The hole is spherical and has no spin, and the rest of the core is frozen. The runs have no spin. The electron goes to the Fermi level. Our own classical correction, for a charge and its mirror image with the calculated dipole, takes out the repulsion of the hole's periodic images. Charges are Bader's, from critic2, and count the hole's own. They're only a rough guide to a shift, since a hole makes its atom's basin swell, and the border between two atoms of one element moves easily. So a species' gain of Bader electrons overstates what the hole draws from the slab, most of all where its atom is bonded to the surface. A bond here is a distance within about 0.4 Å of the sum of two covalent radii.", "scale": "The calculation gives only differences, so each functional is made to match one measured line of each element, which no shift depends on: B 1s at 199.98 eV in BCl3 gas (as given by Beach, 1985); F 1s at 694.31 eV in HF gas (as given by Beach, 1985); N 1s at 405.52 eV in NH3 gas (as given by Jana and Herbert, 2023); Ti 2p3/2 at 453.8 eV from the Fermi level in titanium (as given by the X-Ray Data Booklet).", "known_errors": "Our lab check was on faces of metals, clean and with atoms or small molecules. r²SCAN missed 19 measured shifts of the substrate's own top atoms by 0.07 eV on average, or 20% of their mean size (RPBE by 0.06 eV and PBEsol by 0.06 eV), and by 0.1 at most, and had the right sign in 15 of the 15 of 0.2 eV or more. It missed 34 binding energies by 0.20 eV on average, or 0.05% (RPBE by 0.26 eV and PBEsol by 0.27 eV), and by 0.7 at most. In a change of those from one species or surface to another it missed by 0.29 eV, or 23% of the changes' mean size. That met our own marks. It had no case like this one, with such a species on this sort of substrate, so these values' errors may be larger. The scale of Ti is set in a metallic crystal, and carries over to other materials less well. On such scales r²SCAN's binding energies of gases were off from measurements by -0.1 to +0.1 eV for Sn, -1.2 to -0.3 eV for Ti, -1.1 to -0.3 eV for Cr, +0.3 to +0.4 eV for Fe and +0.2 to +0.9 eV for Co (at most 0.3%), and no other element was tested. A distance between such a line and another element's has that error too, and shifts between like compounds should be surer. On the molecules by which we chose the PAW files, r²SCAN's shifts differed on average from those of all-electron PySCF, whose whole core relaxes, by 0.10 eV for B (3%; 5 molecules; 0.12 eV in the final-state part alone), 0.03 eV for F (3%; 8 molecules; 0.01 eV in the final-state part alone), 0.04 eV for N (1%; 8 molecules; 0.02 eV in the final-state part alone) and 0.09 eV for Ti (3%; 3 molecules; 0.10 eV in the final-state part alone). In tests on Al, Cu or Ru, a line moved by 0.02 eV on average and 0.07 at most with the holes twice as far apart, at the same coverage (6 holes, in PBEsol); by 0.01 eV on average and 0.02 at most with a finer k-mesh (6 holes, in PBEsol); by 0.04 eV on average and 0.14 at most with a cutoff of 600 eV and exact projectors (6 holes, in r²SCAN). At the top of a tall species the holes' distance moved one by 0.11 eV. No thicker slab of a metal was tested. No shift of a surface species from a free molecule was checked against measurements, and such a one also has the error of the face's vacuum level. The lines are for this coverage, and include the field of the species in the other cells. In three PBEsol tests outside metals, a quarter of the coverage moved a line by 0.14 to 0.37 eV, or 14 to 27% of the species' change to the vacuum level. A line also depends on its structure: bonds 0.02 Å shorter moved one molecule's Hf 4f by 0.22 eV.", "substrate": {"about": "Its own lines are of a hole in a supercell of 128 atoms of the bulk crystal, at the slab's calculated lattice. The scales' crystals have lattices of their own, so even a pure metal's line can differ a little from the one that sets its scale.", "binding_energy_eV": {"Ti 2p3/2": {"r²SCAN": 454.73, "RPBE": 454.75, "PBEsol": 454.76}, "N 1s": {"r²SCAN": 397.22, "RPBE": 397.22, "PBEsol": 397.43}}, "clean_face's_work_function_eV": {"r²SCAN": 2.43, "RPBE": 2.39, "PBEsol": 2.54}, "work_function_with_the_species_in_r²SCAN_eV": 4.37}, "lines": [{"line": "B 1s", "atom": "B1", "which_is": "B in BF3, bonded to 3 F, and to N of the surface", "atoms_like_it_with_itself": 1, "bond_lengths_ang": {"F": [1.4, 1.4, 1.41], "surface N": [1.59]}, "height_over_the_clean_face's_outermost_heavy_atom_ang": 1.8, "binding_energy_eV": {"r²SCAN": 193.29, "RPBE": 193.3, "PBEsol": 193.19}, "shifts": [{"from": "free BF3's B bonded to 3 F", "eV": {"r²SCAN": -7.19, "RPBE": -7.08, "PBEsol": -7.02}, "initial-state_part_in_r²SCAN_eV": -3.61, "final-state_part_in_r²SCAN_eV": -3.58}], "in_r²SCAN": {"bader_charge_without_and_with_the_hole_e": [2.42, 2.02], "species'_gain_of_bader_electrons_with_the_hole": 0.78, "correction_for_the_hole's_images_already_included_eV": -0.1}}, {"line": "F 1s", "atom": "F2", "which_is": "F in BF3, bonded to B", "atoms_like_it_with_itself": 3, "bond_lengths_ang": {"B": [1.4]}, "hydrogen_bonds": ["accepted from N, 2.00 Å from the H"], "height_over_the_clean_face's_outermost_heavy_atom_ang": 2.2, "binding_energy_eV": {"r²SCAN": 685.76, "RPBE": 685.61, "PBEsol": 685.72}, "shifts": [{"from": "free BF3's F bonded to B", "eV": {"r²SCAN": -6.61, "RPBE": -6.63, "PBEsol": -6.53}, "initial-state_part_in_r²SCAN_eV": -3.98, "final-state_part_in_r²SCAN_eV": -2.63}], "in_r²SCAN": {"bader_charge_without_and_with_the_hole_e": [-0.85, -0.03], "species'_gain_of_bader_electrons_with_the_hole": 0.2, "range_of_the_like_atoms'_initial-state_shifts_from_this_one_eV": [-0.12, 0.01], "correction_for_the_hole's_images_already_included_eV": -0.17}}, {"line": "N 1s", "atom": "N3", "which_is": "surface N bonded to H and 3 Ti, and to B of the species", "atoms_like_it_with_itself": 1, "bond_lengths_ang": {"H": [1.04], "Ti": [2.16, 2.19, 2.2], "species B": [1.59]}, "hydrogen_bonds": ["donated to N, 2.12 Å from the H", "donated to N, 2.17 Å from the H"], "height_over_the_clean_face's_outermost_heavy_atom_ang": 0.2, "binding_energy_eV": {"r²SCAN": 397.19, "RPBE": 397.12, "PBEsol": 397.28}, "shifts": [{"from": "the substrate's own line", "eV": {"r²SCAN": -0.03, "RPBE": -0.1, "PBEsol": -0.15}, "initial-state_part_in_r²SCAN_eV": -0.86, "final-state_part_in_r²SCAN_eV": 0.83}], "in_r²SCAN": {"bader_charge_without_and_with_the_hole_e": [-1.75, -1.5], "correction_for_the_hole's_images_already_included_eV": -0.01}}], "agreement_of_the_functionals": {"shifts_whose_sign_they_agree_on": 2, "shifts_whose_sign_they_disagree_on": 0, "other_shifts_within_0.1_eV_of_zero_in_one_or_more": 1, "their_mean_span": "0.13 eV, or 3% of the shifts' mean size"}, "clean_face's_top_atoms'_binding_energies_in_r²SCAN_eV": ["N bonded to H and 3 Ti, 0.0 Å deep: 396.56", "N bonded to 6 Ti, 2.3 Å deep: 397.12"], "structure": {"about": "In Å, with z along the outward normal. The atoms with lines are numbered, and the rest of the species and the slab's nearest atoms follow.", "cell_ang": [[10.347, 0.0, 0.0], [-5.174, 8.961, 0.0], [0.0, 0.0, 22.0]], "atoms": ["B1 0.00 0.00 0.00", "F2 1.33 -0.03 0.42", "N3 -0.10 0.20 -1.58", "F -0.65 1.12 0.57", "F -0.65 -1.17 0.42", "H -0.58 1.11 -1.46", "H 2.40 -1.20 -0.79", "H -0.14 -2.68 -0.79", "Ti 0.78 -1.31 -2.86", "Ti -1.85 0.14 -2.90", "Ti 0.84 1.69 -2.90", "H -2.51 -1.31 -0.79", "H 2.40 1.53 -0.79", "H -2.61 1.62 -0.77", "H -0.07 3.09 -0.77", "N -0.08 -2.81 -1.80", "N 2.50 -1.32 -1.80", "N -0.08 3.14 -1.79", "N -2.65 1.66 -1.79", "N -2.67 -1.34 -1.79", "N 2.52 1.66 -1.79", "N -0.94 1.66 -4.09", "N -0.94 -1.32 -4.09", "N 1.64 0.17 -4.09"]}, "run_times": ["the ground state of a slab in VASP, in PBEsol and then RPBE and then r²SCAN (124 atoms): 2,215 s on 16 vCPUs (Intel Xeon).", "a core hole of a slab in VASP, in PBEsol and then RPBE and then r²SCAN, 3 runs (124 atoms): 2,212 to 2,557 s each on 16 vCPUs (Intel Xeon)."]}